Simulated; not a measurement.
{"formula": "Na2HgZrSe4", "space_group": "P2/m", "property": "spin–orbit splittings at the band edges", "method": {"name": "r²SCAN with spin–orbit coupling", "program": "dft", "known_error": "In our tests on 11 semiconductors with no atom heavier than tellurium, r²SCAN's split-off energies were typically 5% under the measured ones (in Carrier and Wei, arXiv:cond-mat/0403409), while its gaps are usually too narrow, and its spin splittings have had only one test against measurement (Sakano et al., arXiv:1205.3005)."}, "notes": ["The bands, and so the gap, were made self-consistent with spin–orbit coupling, with no atom moved.", "The crystal has an inversion, which with time reversal keeps every level twofold, so no band's spins are split.", "Coordinates of k are in the reciprocal axes of the conventional cell.", "The remaining notes are on the crystal's structure and ground state.", "Without spin–orbit coupling, a narrow gap in r²SCAN+rVV10 of a compound of Sb, Te, Hg or Tl can be too wide as well as too narrow."], "structure": {"cell": {"a": 7.212, "b": 3.944, "c": 7.238, "beta": 111.14}, "sites": [["Na", "1a", 0, 0, 0], ["Na", "1e", 0.5, 0.5, 0], ["Hg", "1f", 0, 0.5, 0.5], ["Zr", "1g", 0.5, 0, 0.5], ["Se", "2m", 0.2526, 0, 0.7117], ["Se", "2n", 0.2829, 0.5, 0.2626]], "relaxed_in": "r²SCAN+rVV10", "starting_structure": "a calculated one from the Alexandria database"}, "values": {"r²SCAN_gap_without_the_coupling_eV": 0.53, "r²SCAN_gap_with_the_coupling_eV": 0.51, "valence_top_at": "zone-boundary point k = (0.5, 0, 0)", "conduction_bottom_at": "Γ", "valence_spin_splitting_meV": 0, "valence_spin_splitting_coefficient_α_eV_Å": 0, "conduction_spin_splitting_meV": 0, "conduction_spin_splitting_coefficient_α_eV_Å": 0}, "ground_state": {"method": "r²SCAN+rVV10", "program": "dft", "energy_above_hull_meV_per_atom": 72, "magnetic_order": "none"}, "notes_on_the_results": {"notes": ["Without the coupling, neither edge is a threefold level that lies clear of the other bands, so no split-off energy is given."]}, "run_times": {"this_property": ["r²SCAN single point, 2 runs (8 atoms): 4 s (54 k-points) and 11 s (200 k-points) on 4 vCPUs (AMD EPYC).", "r²SCAN single point with band energies (8 atoms, 120 k-points, bands at 211 k-points): 6 s on 16 vCPUs (AMD EPYC).", "r²SCAN single point with band energies, 2 runs (8 atoms, 120 k-points): 9 s (bands at 10 k-points) and 11 s (bands at 37 k-points) on 4 vCPUs (AMD EPYC).", "r²SCAN+SOC single point with band energies (8 atoms, 80 k-points, with a search for the band edges over many further k-points): 7 s on 16 vCPUs (AMD EPYC).", "Together these used 5.8 vCPU-minutes."]}}